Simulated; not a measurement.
{"series": "Core levels after a step on Ge(100)-(2×1), with one H on each dimer atom: a precursor of Zr binds at Ge–H and loses NMe₂ as HNMe₂", "what_changes": "the rest of the precursor", "about": "These values are gathered from the members' own records, and the series may have further members that aren't given here. A pair of members is compared in the methods that have both. The methods disagree on it if two put it in opposite orders, each by more than any stated margin, and it's otherwise too close to tell if one is within that margin. Signs are counted likewise. A percentage is null where the mean size is within the margin. Agreement between methods doesn't show that they're right.", "quantities": [{"quantity": "Zr 3d5/2 binding energy from the clean face's vacuum level, in eV", "methods_and_checks": ["Plane-wave PAW DFT in VASP 6.6.1, as the difference of total energies with and without a core hole, corrected on a surface for the hole's periodic images. Each functional takes the same structure, which r²SCAN+rVV10 in our DFT code relaxed, mostly from a learned potential's proposal. Each element's binding energies are tied to one measured line, so the functionals' agreement on their size shows little, and it's their changes between members that test them. The runs have a frozen core, and on our test molecules r²SCAN's 2p shifts of Al, Si, P and S were on average 6 to 7% larger than all-electron PySCF's, by up to 0.6 eV, and some metals' were off by as large a share or more. A small shift whose initial- and final-state parts nearly cancel can be off by a larger one. A member with unlike atoms of an element gives the sort that its note names. Unless the quantity names an element, that atom can be of another element from one member to the next, as the one that binds comes first. Outside metals each face has its own zero, its vacuum level, so a change of binding energy between faces includes that of their potentials, and spectra wouldn't show it as it stands. Members can differ in their site and coverage, and their own records have the known errors."], "members": [{"member": "Zr(NMe₂)₄", "note": "3d5/2 of Zr in C6H18N3Zr, bonded to 3 N, and to Ge of the surface; its sort is unchecked against measurements", "r²SCAN": 185.09, "HSE06": 185.02, "PBEsol": 184.81}, {"member": "ZrCp(NMe₂)₃", "note": "3d5/2 of Zr in C9H17N2Zr, bonded to 2 N and 5 C, and to Ge of the surface; its sort is unchecked against measurements", "r²SCAN": 185.16, "HSE06": 185.03, "PBEsol": 184.89}], "agreement": {"margin": 0.1, "all methods": {"on_each_member's_sign": {"agree": 2, "disagree": 0}, "on_each_pair's_order": {"agree": 0, "disagree": 0, "too_close_to_tell": 1}}, "HSE06 against r²SCAN": {"on_each_member's_sign": {"agree": 2, "disagree": 0}, "on_each_pair's_order": {"agree": 0, "disagree": 0, "too_close_to_tell": 1}, "mean_difference": -0.1, "mean_absolute_difference_as_percent_of_the_mean_size": 0.1, "mean_absolute_difference_in_changes_between_members_as_percent_of_their_mean_size": null}, "PBEsol against r²SCAN": {"on_each_member's_sign": {"agree": 2, "disagree": 0}, "on_each_pair's_order": {"agree": 0, "disagree": 0, "too_close_to_tell": 1}, "mean_difference": -0.275, "mean_absolute_difference_as_percent_of_the_mean_size": 0.1, "mean_absolute_difference_in_changes_between_members_as_percent_of_their_mean_size": null}}}, {"quantity": "N 1s binding energy from the clean face's vacuum level, in eV", "methods_and_checks": ["Plane-wave PAW DFT in VASP 6.6.1, as the difference of total energies with and without a core hole, corrected on a surface for the hole's periodic images. Each functional takes the same structure, which r²SCAN+rVV10 in our DFT code relaxed, mostly from a learned potential's proposal. Each element's binding energies are tied to one measured line, so the functionals' agreement on their size shows little, and it's their changes between members that test them. The runs have a frozen core, and on our test molecules r²SCAN's 2p shifts of Al, Si, P and S were on average 6 to 7% larger than all-electron PySCF's, by up to 0.6 eV, and some metals' were off by as large a share or more. A small shift whose initial- and final-state parts nearly cancel can be off by a larger one. A member with unlike atoms of an element gives the sort that its note names. Unless the quantity names an element, that atom can be of another element from one member to the next, as the one that binds comes first. Outside metals each face has its own zero, its vacuum level, so a change of binding energy between faces includes that of their potentials, and spectra wouldn't show it as it stands. Members can differ in their site and coverage, and their own records have the known errors."], "members": [{"member": "Zr(NMe₂)₄", "note": "1s of N in C6H18N3Zr, bonded to 2 C and Zr; its sort is unchecked against measurements", "r²SCAN": 402.9, "HSE06": 402.93, "PBEsol": 403.06}, {"member": "ZrCp(NMe₂)₃", "note": "1s of N in C9H17N2Zr, bonded to 2 C and Zr; its sort is unchecked against measurements", "r²SCAN": 402.7, "HSE06": 402.68, "PBEsol": 402.86}], "agreement": {"margin": 0.1, "all methods": {"on_each_member's_sign": {"agree": 2, "disagree": 0}, "on_each_pair's_order": {"agree": 1, "disagree": 0}}, "HSE06 against r²SCAN": {"on_each_member's_sign": {"agree": 2, "disagree": 0}, "on_each_pair's_order": {"agree": 1, "disagree": 0}, "mean_difference": 0.005, "mean_absolute_difference_as_percent_of_the_mean_size": 0.0, "mean_absolute_difference_in_changes_between_members_as_percent_of_their_mean_size": 25.0}, "PBEsol against r²SCAN": {"on_each_member's_sign": {"agree": 2, "disagree": 0}, "on_each_pair's_order": {"agree": 1, "disagree": 0}, "mean_difference": 0.16, "mean_absolute_difference_as_percent_of_the_mean_size": 0.0, "mean_absolute_difference_in_changes_between_members_as_percent_of_their_mean_size": 0.0}}}, {"quantity": "C 1s binding energy from the clean face's vacuum level, in eV", "methods_and_checks": ["Plane-wave PAW DFT in VASP 6.6.1, as the difference of total energies with and without a core hole, corrected on a surface for the hole's periodic images. Each functional takes the same structure, which r²SCAN+rVV10 in our DFT code relaxed, mostly from a learned potential's proposal. Each element's binding energies are tied to one measured line, so the functionals' agreement on their size shows little, and it's their changes between members that test them. The runs have a frozen core, and on our test molecules r²SCAN's 2p shifts of Al, Si, P and S were on average 6 to 7% larger than all-electron PySCF's, by up to 0.6 eV, and some metals' were off by as large a share or more. A small shift whose initial- and final-state parts nearly cancel can be off by a larger one. A member with unlike atoms of an element gives the sort that its note names. Unless the quantity names an element, that atom can be of another element from one member to the next, as the one that binds comes first. Outside metals each face has its own zero, its vacuum level, so a change of binding energy between faces includes that of their potentials, and spectra wouldn't show it as it stands. Members can differ in their site and coverage, and their own records have the known errors."], "members": [{"member": "Zr(NMe₂)₄", "note": "1s of C in C6H18N3Zr, bonded to 3 H and N; its sort is unchecked against measurements", "r²SCAN": 290.95, "HSE06": 290.94, "PBEsol": 290.89}, {"member": "ZrCp(NMe₂)₃", "note": "1s of C in C9H17N2Zr, bonded to 3 H and N; its sort is unchecked against measurements", "r²SCAN": 290.51, "HSE06": 290.49, "PBEsol": 290.44}], "agreement": {"margin": 0.1, "all methods": {"on_each_member's_sign": {"agree": 2, "disagree": 0}, "on_each_pair's_order": {"agree": 1, "disagree": 0}}, "HSE06 against r²SCAN": {"on_each_member's_sign": {"agree": 2, "disagree": 0}, "on_each_pair's_order": {"agree": 1, "disagree": 0}, "mean_difference": -0.015, "mean_absolute_difference_as_percent_of_the_mean_size": 0.0, "mean_absolute_difference_in_changes_between_members_as_percent_of_their_mean_size": 2.3}, "PBEsol against r²SCAN": {"on_each_member's_sign": {"agree": 2, "disagree": 0}, "on_each_pair's_order": {"agree": 1, "disagree": 0}, "mean_difference": -0.065, "mean_absolute_difference_as_percent_of_the_mean_size": 0.0, "mean_absolute_difference_in_changes_between_members_as_percent_of_their_mean_size": 2.3}}}, {"quantity": "shift from the substrate's own line, of a surface atom that the species has changed, in eV", "methods_and_checks": ["Plane-wave PAW DFT in VASP 6.6.1, as the difference of total energies with and without a core hole, corrected on a surface for the hole's periodic images. Each functional takes the same structure, which r²SCAN+rVV10 in our DFT code relaxed, mostly from a learned potential's proposal. Each element's binding energies are tied to one measured line, so the functionals' agreement on their size shows little, and it's their changes between members that test them. The runs have a frozen core, and on our test molecules r²SCAN's 2p shifts of Al, Si, P and S were on average 6 to 7% larger than all-electron PySCF's, by up to 0.6 eV, and some metals' were off by as large a share or more. A small shift whose initial- and final-state parts nearly cancel can be off by a larger one. A member with unlike atoms of an element gives the sort that its note names. Unless the quantity names an element, that atom can be of another element from one member to the next, as the one that binds comes first. Outside metals each face has its own zero, its vacuum level, so a change of binding energy between faces includes that of their potentials, and spectra wouldn't show it as it stands. Members can differ in their site and coverage, and their own records have the known errors."], "members": [{"member": "Zr(NMe₂)₄", "note": "3d5/2 of surface Ge bonded to 3 Ge, and to Zr of the species; its sort is unchecked against measurements", "r²SCAN": -0.38, "HSE06": -0.34, "PBEsol": -0.35}, {"member": "ZrCp(NMe₂)₃", "note": "3d5/2 of surface Ge bonded to 3 Ge, and to Zr of the species; its sort is unchecked against measurements", "r²SCAN": -0.4, "HSE06": -0.37, "PBEsol": -0.37}], "agreement": {"margin": 0.1, "all methods": {"on_each_member's_sign": {"agree": 2, "disagree": 0}, "on_each_pair's_order": {"agree": 0, "disagree": 0, "too_close_to_tell": 1}}, "HSE06 against r²SCAN": {"on_each_member's_sign": {"agree": 2, "disagree": 0}, "on_each_pair's_order": {"agree": 0, "disagree": 0, "too_close_to_tell": 1}, "mean_difference": 0.035, "mean_absolute_difference_as_percent_of_the_mean_size": 9.0, "mean_absolute_difference_in_changes_between_members_as_percent_of_their_mean_size": null}, "PBEsol against r²SCAN": {"on_each_member's_sign": {"agree": 2, "disagree": 0}, "on_each_pair's_order": {"agree": 0, "disagree": 0, "too_close_to_tell": 1}, "mean_difference": 0.03, "mean_absolute_difference_as_percent_of_the_mean_size": 7.7, "mean_absolute_difference_in_changes_between_members_as_percent_of_their_mean_size": null}}}]}